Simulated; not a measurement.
{"formula": "K8HI4Cl3", "space_group": "R-3m", "property": "electric field gradients and quadrupole couplings", "method": {"name": "r²SCAN+rVV10", "program": "dft", "known_error": "In our tests on 74 crystals, 83 quadrupole couplings of various elements lay typically 10% from the measured ones, and within 25% four times in five, though small ones can be far off."}, "notes": ["The gradients are for atoms at rest. Vzz is the tensor's principal value of largest size. A coupling is the size of eQVzz/h, for the isotope's tabulated quadrupole moment Q (Stone, IAEA, INDC(NDS)-0833, 2021). A site's number counts its element's sites in the structure's order.", "Spin–orbit coupling is left out, which can move the gradients at and beside I. In our tests it moved some heavy elements' by next to nothing, and Bi's in Bi₂Se₃ by over half.", "Our tests had no ²H.", "The remaining notes are on the crystal's structure and ground state.", "The gap in r²SCAN+rVV10 is typically 20 to 30% too narrow, by our tests."], "structure": {"cell": {"a": 9.277, "c": 22.912}, "sites": [["K", "6c", 0, 0, 0.2604], ["K", "18h", 0.1633, 0.8367, 0.0717], ["H", "3a", 0, 0, 0], ["I", "3b", 0, 0, 0.5], ["I", "9d", 0.5, 0, 0.5], ["Cl", "9e", 0.5, 0, 0]], "relaxed_in": "r²SCAN+rVV10", "starting_structure": "a calculated one from the Alexandria database"}, "values": {"sites": {"K1": {"Vzz_1e21_V_per_m2": 0.096, "asymmetry": 0.0, "isotope": "39K", "quadrupole_coupling_size_MHz": 0.139, "highest_NQR_line_MHz": 0.07}, "K2": {"Vzz_1e21_V_per_m2": 0.34, "asymmetry": 0.16, "isotope": "39K", "quadrupole_coupling_size_MHz": 0.495, "highest_NQR_line_MHz": 0.249}, "H": {"Vzz_1e21_V_per_m2": -0.015, "asymmetry": 0.0, "isotope": "2H", "quadrupole_coupling_size_MHz": 0.0011, "highest_NQR_line_MHz": 0.0008}, "I1": {"Vzz_1e21_V_per_m2": 5.97, "asymmetry": 0.0, "isotope": "127I", "quadrupole_coupling_size_MHz": 99.4, "highest_NQR_line_MHz": 29.8}, "I2": {"Vzz_1e21_V_per_m2": 6.62, "asymmetry": 0.2, "isotope": "127I", "quadrupole_coupling_size_MHz": 110, "highest_NQR_line_MHz": 32.8}, "Cl": {"Vzz_1e21_V_per_m2": -1.36, "asymmetry": 0.29, "Vzz_axis": "along c", "isotope": "35Cl", "quadrupole_coupling_size_MHz": 2.69, "highest_NQR_line_MHz": 1.36}}}, "ground_state": {"method": "r²SCAN+rVV10", "program": "dft", "energy_above_hull_meV_per_atom": 31, "magnetic_order": "none"}, "notes_on_the_results": {"notes": ["By Löwdin's projections, Cl's p orbital along the axis of Vzz holds 1.95 electrons, and the two across it 1.93 each on average. These counts move charge from anions to cations, so they compare only between sites with like neighbours, and to about 0.03 electron. In our tests an imbalance of under 0.2 electron followed the gradient poorly."]}, "run_times": {"this_property": ["r²SCAN+rVV10 single point with electric field gradients (16 atoms, 4×4×4 k-mesh): 37 s on 4 vCPUs (Intel Xeon).", "r²SCAN+rVV10 single point (16 atoms, 4×4×4 k-mesh): 71 s on 4 vCPUs (Intel Xeon).", "Together these used 7.2 vCPU-minutes."]}}